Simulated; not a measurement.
{"formula": "BaMn(SO4)2", "space_group": "R-3", "property": "band gap", "method": {"name": "HSE06, without phonons or spin–orbit coupling", "program": "dft", "known_error": "We have no test on such salts of divalent manganese, and in our tests on ten ionic halides without moments, to which it gave 4 to 6 eV, HSE06 was 1.1 to 2.6 eV narrower than the measured band gap."}, "notes": ["The least direct gap is taken within one spin.", "Excitations within a partly filled d shell can absorb light far below this gap.", "Coordinates of k are in the reciprocal axes of the conventional cell.", "The remaining notes are on the crystal's structure and ground state.", "r²SCAN+U can choose the wrong magnetic order, or give one to a crystal that really has none."], "caution": "The crystal's structure or ground state is in some doubt; see the notes after the results.", "structure": {"cell": {"a": 4.956, "c": 22.233}, "sites": [["Ba", "3a", 0, 0, 0], ["Mn", "3b", 0, 0, 0.5], ["S", "6c", 0, 0, 0.246], ["O", "6c", 0, 0, 0.3129], ["O", "18f", 0.0087, 0.2884, 0.2255]], "relaxed_in": "r²SCAN+U (U = 1.7 eV on Mn)", "starting_structure": "a calculated one from the Alexandria database"}, "values": {"band_gap_eV": 6.3, "gap_type": "indirect", "valence_top_at": "zone-boundary point k = (0.5, 0, 0.5)", "conduction_bottom_at": "Γ", "least_direct_gap_eV": 6.68, "least_direct_gap_at": "Γ", "sizes_of_the_largest_moments_within_atomic_spheres_μB": {"Mn": 4.33}}, "ground_state": {"method": "r²SCAN+U", "program": "dft", "energy_above_hull_meV_per_atom": 9, "band_gap_eV": 5.19, "magnetic_order": "ferromagnetic", "kind_of_order_is_decided_in_this_method": false}, "notes_on_the_results": {"notes": ["Both edges belong to the majority spin.", "The remaining notes are on the crystal's structure and ground state.", "The magnetic order is undecided, since the lowest states are too close to rank with confidence.", "The gap depends on the order: in r²SCAN+U and on the same k-points, another state, with opposed spins and no net moment, has a gap that is 0.26 eV wider."]}, "run_times": {"this_property": ["HSE06 single point with band energies (12 atoms, 32 k-points, bands at 2 k-points, spin-polarised): 21 s on 16 vCPUs (AMD EPYC)."]}}